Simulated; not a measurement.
{"formula": "Sc3PtSn3", "space_group": "C2/m", "property": "electric field gradients and quadrupole couplings", "method": {"name": "r²SCAN", "program": "dft", "known_error": "These runs use's own PAW data, which differ from the ground state's."}, "notes": ["The gradients are for atoms at rest. Vzz is the tensor's principal value of largest size. A coupling is the size of eQVzz/h, for the isotope's tabulated quadrupole moment Q (Stone, IAEA, INDC(NDS)-0833, 2021). A site's number counts its element's sites in the structure's order.", "Spin–orbit coupling is left out, which can move the gradients at and beside Pt and Sn. In our tests it moved some heavy elements' by next to nothing, and Bi's in Bi₂Se₃ by over half.", "We haven't compared a gradient at Pt with measurement, so the known error doesn't cover it."], "caution": "Some of these results are doubtful; see the notes after them.", "structure": {"cell": {"a": 10.613, "b": 4.263, "c": 14.527, "beta": 108.95}, "sites": [["Sc", "4i", 0.0088, 0, 0.3718], ["Sc", "4i", 0.0977, 0, 0.9281], ["Sc", "4i", 0.2236, 0, 0.238], ["Pt", "4i", 0.2686, 0, 0.6281], ["Sn", "4i", 0.3559, 0, 0.4669], ["Sn", "4i", 0.3676, 0, 0.9226], ["Sn", "4i", 0.5024, 0, 0.7739]], "relaxed_in": "r²SCAN", "starting_structure": "a guess, made by putting other elements into a known structure and scaling its cell"}, "values": {"sites": {"Sc1": {"Vzz_1e21_V_per_m2": -2.25, "asymmetry": 0.96, "isotope": "45Sc", "quadrupole_coupling_size_MHz": 12.0, "highest_NQR_line_MHz": 2.31}, "Sc2": {"Vzz_1e21_V_per_m2": 0.81, "asymmetry": 0.92, "isotope": "45Sc", "quadrupole_coupling_size_MHz": 4.33, "highest_NQR_line_MHz": 0.842}, "Sc3": {"Vzz_1e21_V_per_m2": 1.1, "asymmetry": 0.47, "isotope": "45Sc", "quadrupole_coupling_size_MHz": 5.83, "highest_NQR_line_MHz": 1.22}, "Pt": {"Vzz_1e21_V_per_m2": 8.31, "asymmetry": 0.83, "Vzz_axis": "along c"}, "Sn1": {"Vzz_1e21_V_per_m2": 15.5, "asymmetry": 0.01}, "Sn2": {"Vzz_1e21_V_per_m2": -11.9, "asymmetry": 0.15}, "Sn3": {"Vzz_1e21_V_per_m2": 8.9, "asymmetry": 0.87}}}, "ground_state": {"method": "r²SCAN", "program": "dft", "energy_above_hull_meV_per_atom": 76, "magnetic_order": "none"}, "notes_on_the_results": {"notes": ["By Löwdin's projections in the DFT code, Pt's d orbitals hold 9.05 electrons, and dxy + dx²−y² − (dxz + dyz)/2 − dz² is −0.02, with z along the axis of Vzz. These counts move charge from anions to cations, so they compare only between sites with like neighbours, and to about 0.03 electron. A positive imbalance makes Vzz more positive, but uneven p orbitals, which aren't counted, often outweigh it.", "The gradient at Pt is what is left of large parts that cancel.", "At Sc1, Sc2, Sc3, Sn1, Sn2 and Sn3, a coarser mesh of k-points may change the gradient by up to a quarter, or by 0.04 × 10²¹ V/m² where it is small.", "Where the asymmetry is near 1, Vzz's sign and axis say little."]}, "run_times": {"this_property": ["r²SCAN single point with electric field gradients (14 atoms, 735 k-points): 85 s on 16 vCPUs (Intel Xeon).", "r²SCAN single point with electric field gradients on a coarser k-mesh as a check (14 atoms, 288 k-points): 57 s on 4 vCPUs (Intel Xeon).", "r²SCAN single point (14 atoms, 288 k-points): 20 s on 16 vCPUs (AMD EPYC).", "Together these used 32 vCPU-minutes."]}}